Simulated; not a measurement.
{"formula": "BiInSe2", "space_group": "R3m", "property": "spin–orbit splittings at the band edges", "method": {"name": "r²SCAN with spin–orbit coupling", "program": "dft", "known_error": "In our tests on 11 semiconductors with no atom heavier than tellurium, r²SCAN's split-off energies were typically 5% under the measured ones (in Carrier and Wei, arXiv:cond-mat/0403409), while its gaps are usually too narrow, and its spin splittings have had only one test against measurement (Sakano et al., arXiv:1205.3005)."}, "notes": ["The bands, and so the gap, were made self-consistent with spin–orbit coupling, with no atom moved.", "Coordinates of k are in the reciprocal axes of the conventional cell.", "The remaining notes are on the crystal's structure and ground state.", "The ground state's two gaps alone don't show whether spin–orbit coupling has inverted the bands.", "Without spin–orbit coupling, the gap in r²SCAN+rVV10 of a compound of Pb, Bi or Po can be far wider than the real one, as it is in PbTe and Bi₂Te₃.", "With spin–orbit coupling a gap in r²SCAN+rVV10 is usually too narrow, unless the bands are inverted, so it needn't be nearer the real one than the gap without."], "caution": "Some of these results are doubtful; see the notes after them.", "structure": {"cell": {"a": 4.157, "c": 23.44}, "sites": [["Bi", "3a", 0, 0, 0], ["In", "3a", 0, 0, 0.1759], ["Se", "3a", 0, 0, 0.4023], ["Se", "3a", 0, 0, 0.5879]], "relaxed_in": "r²SCAN+rVV10", "starting_structure": "a calculated one from the Alexandria database"}, "values": {"r²SCAN_gap_without_the_coupling_eV": 0.54, "r²SCAN_gap_with_the_coupling_eV": 0.21, "valence_top_at": "near k = (0, 0.05, 0.09)", "conduction_bottom_at": "near k = (0, 0.05, 0.09)", "valence_spin_splitting_meV": 200, "valence_spin_splitting_coefficient_α_eV_Å": 1.1, "conduction_spin_splitting_meV": 410, "conduction_spin_splitting_coefficient_α_eV_Å": 2.6}, "ground_state": {"method": "r²SCAN+rVV10", "program": "dft", "energy_above_hull_meV_per_atom": 115, "magnetic_order": "none"}, "notes_on_the_results": {"notes": ["In so narrow a gap the coupling may have inverted the bands, which this calculation doesn't check.", "Without the coupling, neither edge is a threefold level that lies clear of the other bands, so no split-off energy is given.", "Spins at the valence edge: the band's two branches lie 196 meV apart. The edge lies 0.093 Å⁻¹ from Γ, where time reversal makes them meet, and 177 meV higher than the band there. Near Γ they part by 2αk, with a linear coefficient α of 1.08 eV Å across [0 0 1] and next to nothing along it. The spins circle round the point at right angles to k, in Rashba's pattern. Their component along any one axis makes up at most 50% of their squared length, with each direction of k weighted by its splitting squared. By the same measure, Rashba's pattern makes up 100%.", "Spins at the conduction edge: the band's two branches lie 407 meV apart. The edge lies 0.098 Å⁻¹ from Γ, where time reversal makes them meet, and 263 meV lower than the band there. Near Γ they part by 2αk, with a linear coefficient α of 2.58 eV Å across [0 0 1] and next to nothing along it. The spins circle round the point at right angles to k, in Rashba's pattern. Their component along any one axis makes up at most 50% of their squared length, with each direction of k weighted by its splitting squared. By the same measure, Rashba's pattern makes up 100%.", "The remaining notes are on the crystal's structure and ground state.", "Another structure of this formula, one built by analogy with a form of TlBiSe₂, in space group R-3m, lies 26 meV per atom below the crystal."]}, "run_times": {"this_property": ["r²SCAN single point, 2 runs (4 atoms): 6 s (100 k-points) and 9 s (392 k-points) on 4 vCPUs (AMD EPYC).", "r²SCAN single point with band energies, 4 runs (4 atoms, 242 k-points): from 8 s (bands at 15 k-points) to 17 s (bands at 150 k-points) on 4 vCPUs (AMD EPYC), summing to 44 s.", "r²SCAN+SOC single point with band energies (4 atoms, 196 k-points, with a search for the band edges over many further k-points): 17 s on 16 vCPUs (AMD EPYC).", "Together these used 8.5 vCPU-minutes."]}}